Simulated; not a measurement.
{"fragment": "dmap", "formula": "C5H12NO", "covered_by": "dmap*, 5 in the cell, or 2.7 a nm²", "abbreviations": {"dmap": "1-dimethylamino-2-propoxide, C5H12NO"}, "face": "θ-CuAl₂(001)", "about": "Part of a network of reactions for the thermal atomic layer deposition of CuAl2 on itself. The slab was cut from the crystal at rev-vdW-DF2's lattice (a = 6.044, c = 4.870 Å), and is 7.1 Å thick, with its lowest 55% of atoms held and Al outermost. In rev-vdW-DF2 it had the lowest surface energy of 29 endings of 9 low-index faces that aren't polar, each in its smallest cell, at chemical potentials midway between those of the film's equilibria with its two neighbouring solids. In rev-vdW-DF2's tests of this slab with Cl, CO and an adatom, a finer k-mesh than the energies' moved an energy of adsorption by up to 0.07 eV (5.8%), a wider cell (where the site was the same) by 0.02 eV (1.8%), and more held layers by 0.10 eV (8.0%), where the percentages are of those energies' mean size. The film is taken to be this form of the crystal, though it may grow in another, or be amorphous.", "method": "Plane-wave PAW DFT in our DFT code. rev-vdW-DF2 made the structures and vibrations, from starts that learned potentials proposed, and r²SCAN+rVV10, optB88-vdW and RPBE are single points on those structures. optB88-vdW is close kin to rev-vdW-DF2, so their agreement shows little. RPBE has no dispersion, so it binds large fragments too weakly, to the slab and to each other. A star marks what is adsorbed. Energies are electronic, with no zero-point energy unless they say so. PET-MAD ran with D3 dispersion. The slab is Al80Cu30, with its lowest 60 atoms held, in a cell of 1.83 nm² by 27.5 Å, with a dipole correction. Its k-mesh is 2×2 shifted for structures and 3×3 for energies, which are extrapolated from a Gaussian smearing of 0.2 eV. Each energy had a search for lower electronic states. rev-vdW-DF2's also tested for a magnet, and the other methods have spin only where it found one. In a bond or a structure the slab's atoms are marked (s) and the layer's (l), and z is from the slab's highest atom under the layer alone. Atoms count as bonded within 1.22 times the sum of their covalent radii plus 0.1 Å, and hollows of different stacking aren't told apart. Wavenumbers are with the slab held still, so by the reduced mass the stretch of a bond to one of its atoms is too low, by up to about half where that atom is much the lighter. The layer is held still too, so the stretch of a heavy atom's bond to one of its light atoms can be several times too low. The layer's copies are spectators, and whatever the equation names is added to them. Every structure has that same count, which stay whole on the slab but are arranged anew, and its energy is taken against the layer alone, as its own search arranged it, which needn't be the lowest way. What is added can squeeze the spectators into the rest of a small cell, which can cost more than on a wide face at this coverage. Only a metal atom that is added, bare or in a complex, may bond to spectators, and not if one of its ligands is their like. Any other bond to one counts as another species, and so as another step. Whether such a layer would form, or last at a process's temperature, isn't tested here.", "the_layer_alone_in_rev-vdW-DF2": {"copies_by_their_bonds": {"N to 1 Al; O to 2 Al": 2, "N to 1 Al; O to 1 Al": 1, "O to 2 Al": 1, "O to 1 Al": 1}, "it_rebuilds_the_face": "It moves atoms of the slab by up to about 0.8 Å."}, "known_errors": ["Against 9 binding energies of H, O and small molecules on Ru, Rh and Ir, derived from measurements, the mean absolute error was 0.33 eV (29% of the mean size) in rev-vdW-DF2, 0.49 (43%) in r²SCAN+rVV10, 0.33 (29%) in optB88-vdW and 0.29 (25%) in RPBE. In rev-vdW-DF2, all of them were too strong. RPBE's error is mostly that of NH₃ and two alkanes, which it binds too weakly or not at all. In rev-vdW-DF2, 7 differences between them of over 0.2 eV (0.61 on average) were 25% off, and 100% had the right sign. So rev-vdW-DF2 missed our pass mark (0.2 eV and 25%, with differences under 50% off and 85% right in sign). Trends between faces are barely tested. No measured case had a halogen, a precursor or a large ligand, or was on Mo or a compound.", "That check is of clean faces. Among spectators only two values were checked, water's binding among O on Ru and CO's barrier to burning among O on Rh (with 0.44 of a layer, against the measured 0.5), and the mean absolute error was 0.18 eV (20% of the mean size) in rev-vdW-DF2, 0.33 (37%) in r²SCAN+rVV10, 0.18 (21%) in optB88-vdW and 0.27 (30%) in RPBE. These are too few for a pass.", "A lower arrangement may exist. A fragment that is no step's reactant has seldom had such a start.", "Of 161 random states and tops on covered faces, a search twice as long from another seed found one lower by over 0.1 eV for 29 (18%), by 1.12 eV at most, and only a higher one for 25. It found one for 1 of the 2 that had none.", "In 14 random cases with no spin in the narrower cells, VASP's r²SCAN+rVV10 gave the saddles' heights over their two ends within 0.008 eV of this program's on average (1.0% of their mean size), and 0.04 eV at worst."], "search": "The learned potential PET-MAD relaxed 66 starts, and then 32 changes to the lowest. Some were set aside, as one of the slab's atoms left its site (1 start); it broke up (1 start); two spectators came within bonding distance (1 start). Another learned potential relaxed the lowest again. DFT relaxed 4 of the proposed structures.", "reaction": "5 CH4(g) + H2O(g) + NH3(g) → dmap* + 6.5 H2(g)", "its_energy_eV": {"covered": {"rev-vdW-DF2": 4.18, "r²SCAN+rVV10": 4.5, "optB88-vdW": 3.87, "RPBE": 7.07, "range": "3.20 eV, 65% of their mean size (0.63 eV without RPBE)", "signs": "agree"}, "clean": {"rev-vdW-DF2": 2.07, "r²SCAN+rVV10": 2.34, "optB88-vdW": 1.87, "RPBE": 4.5}}, "rise_from_the_clean_face_eV": {"rev-vdW-DF2": 2.11, "r²SCAN+rVV10": 2.17, "optB88-vdW": 1.99, "RPBE": 2.57, "range": "0.58 eV, 26% of their mean size (0.18 eV without RPBE)", "signs": "agree"}, "in_rev-vdW-DF2": {"bonded": "O to 1 Al", "bonded_on_the_clean_face": "O to 2 Al; N to 1 Al", "bonds_to_the_slab_Å": {"O7–Al(s)": [1.79]}, "own_bonds_Å": {"C1–C5": 1.53, "C5–O7": 1.41, "C5–C8": 1.54, "C8–N11": 1.47, "N11–C12": 1.46, "N11–C16": 1.46}, "bader_charge_e": -0.88, "bader_charges_e": {"C1": 0.0, "C5": 0.57, "O7": -1.36, "C8": 0.33, "N11": -0.95, "C12": 0.34, "C16": 0.34}, "work_function_eV": {"the_layer_alone": 2.32, "with_it": 2.24}, "to_the_nearest_spectators_Å": ["H6–H(l) 2.01", "H9–H(l) 2.21", "O7–H(l) 2.27"], "structure_Å": "C1 0.00 0.00 3.54; H2 0.57 -0.54 4.31; H3 -0.96 0.32 3.97; H4 -0.22 -0.70 2.71; C5 0.76 1.19 2.95; H6 1.80 0.86 2.75; O7 0.15 1.62 1.76; C8 0.84 2.40 3.90; H9 1.35 3.20 3.35; H10 -0.20 2.76 4.10; N11 1.55 2.18 5.17; C12 2.27 3.37 5.59; H13 1.58 4.23 5.79; H14 2.82 3.16 6.52; H15 2.99 3.68 4.82; C16 0.67 1.73 6.24; H17 0.16 0.80 5.97; H18 1.26 1.54 7.15; H19 -0.10 2.49 6.49; Al(s) 0.64 1.68 0.03; H(l) 2.49 -0.98 3.15; H(l) 3.29 2.54 2.52; H(l) -2.02 1.26 2.28"}, "notes": ["Some of the clean face's values are from a cell of another width."], "doubts": ["Some of these results are doubtful; see the notes after them."], "notes_on_the_results": {"doubts": ["dmap*, with the layer, moves an atom of the slab by about 0.92 Å, so it doesn't simply lie on the face as that was cut."]}, "run_times": ["a search for a fragment's layers with the learned potential PET-MAD (300 atoms): 11,188 s on 16 vCPUs (AMD EPYC).", "anneals by molecular dynamics, and relaxations with a learned potential, and not DFT (205 atoms): 135 s on one shared H100.", "relaxations with a learned potential, and not DFT, 2 runs (205 to 224 atoms): 3 to 4 s each on one shared H100.", "rev-vdW-DF2 relaxation of a slab in our DFT code, 9 runs (205 to 224 atoms): 210 to 1,241 s each on 16 vCPUs (AMD EPYC, Intel Xeon).", "rev-vdW-DF2 single point on a slab in our DFT code, with a search for lower electronic states, 2 runs (205 to 224 atoms): 170 to 787 s each on 32 vCPUs (AMD EPYC, Intel Xeon).", "a search for a fragment's poses with the learned potential PET-MAD (129 atoms): 1,363 s on 16 vCPUs (Intel Xeon).", "a search for a fragment's poses among spectators with the learned potential PET-MAD (224 atoms): 1,865 s on 16 vCPUs (Intel Xeon).", "r²SCAN+rVV10 single point on a slab in our DFT code, with a search for lower electronic states, 2 runs (205 to 224 atoms): 155 to 183 s each on 32 vCPUs (AMD EPYC).", "optB88-vdW single point on a slab in our DFT code, with a search for lower electronic states, 2 runs (205 to 224 atoms): 68 to 124 s each on 32 vCPUs (AMD EPYC, Intel Xeon).", "RPBE single point on a slab in our DFT code, with a search for lower electronic states, 2 runs (205 to 224 atoms): 53 to 76 s each on 32 vCPUs (AMD EPYC, Intel Xeon).", "rev-vdW-DF2 single point on a slab in our DFT code, with a search for lower electronic states (205 atoms): 45 s on 16 vCPUs (AMD EPYC).", "rev-vdW-DF2 force constants of an adsorbate by finite differences in our DFT code, 4 runs (224 atoms): 1,127 to 3,378 s each on 16 vCPUs (AMD EPYC, Intel Xeon)."]}